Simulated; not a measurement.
{"formula": "Ag2InGaS4", "space_group": "I-4", "property": "point defect", "of": {"defect": "Mg on Ga's site"}, "method": {"name": "HSE06 supercell at one k-point, with the atoms held where r²SCAN left them after a search in PBEsol, and corrected for its size", "program": "VASP 6.6.1, with our DFT code for the band gap and the permittivities, and pydefect 0.10.1 for the correction", "known_error": "Only two deep acceptors' levels were checked, which were 0.06 and 0.13 eV deeper than measured."}, "notes": ["Charges from +3 to −1 were calculated, in a supercell of 48 atoms whose images lie 10.7 Å apart. There, at one mean-value k-point, away from Γ, VASP relaxed 14 defect structures with PBEsol, and then, with r²SCAN, the best at each charge that the defect held. A relaxation stops, often at its first step in the second functional, once it is predicted to gain under 4 meV more in the first or 8 meV in the second, and that gain is counted. One that runs out of steps may have up to 50 meV left. The size correction (after Kumagai and Oba) uses a static permittivity of 9.3 to 9.5 by axis.", "Only the nearest neighbours are listed, so longer bonds may be left out.", "The remaining notes are on the crystal's structure and ground state.", "r²SCAN puts Cu's and Ag's filled d levels too high, so such a compound's gap is typically 0.6 to 1.1 eV too narrow, and can close."], "caution": "Some of these results are doubtful; see the notes after them.", "structure": {"cell": {"a": 5.823, "c": 10.873}, "sites": [["Ag", "2a", 0, 0, 0], ["Ag", "2c", 0, 0.5, 0.25], ["In", "2b", 0, 0, 0.5], ["Ga", "2d", 0, 0.5, 0.75], ["S", "8g", 0.2244, 0.2653, 0.6316]], "relaxed_in": "r²SCAN", "starting_structure": "a calculated one from the Materials Project"}, "values": {"host_band_gap_eV": 1.83, "stable_charges": [0, -1], "transition_levels": [{"charges": "0/-1", "above_valence_band_eV": null, "below_conduction_band_eV": null}]}, "ground_state": {"method": "r²SCAN", "program": "our DFT code", "energy_above_hull_meV_per_atom": 0, "magnetic_order": "none"}, "notes_on_the_results": {"notes": ["VASP then ran HSE06 on three of the defect's structures and on the perfect cell, with the atoms held. Those are the states that were stable in r²SCAN or might become so, and the hybrid hasn't tested any other charge. The valence-band top is the perfect cell's highest level, moved by r²SCAN's step from its k-point to the true top, and the gap of 1.8 eV is HSE06's by our DFT code.", "A carrier is widely spread in the hybrid. In so small a cell its exchange with itself and the size correction then make its level too deep, so that isn't settled. In our tests such acceptors came out 0.15 to 0.35 eV deeper than measured.", "As the Fermi level rises through the gap, the defect's charge goes from 0 to −1. (0/−1) isn't settled, and came out 0.23 eV above the valence-band top and 1.60 eV below the conduction-band bottom. No positive state was found to be stable in the gap (though the crossing (+1/0) lies only 0.14 eV inside the valence band).", "Counting from the valence-band top, the study from r²SCAN's energies, in the same gap, has (0/−1) at 0.10 eV.", "At a charge of −1, it has 4 S at 2.40 Å, where Ga had 4 S at 2.29 Å. At a charge of 0, with one unpaired electron, it has 4 S at 2.41 Å, where Ga had 4 S at 2.29 Å.", "At a charge of 0 a carrier has a wide orbital, which in so small a cell gains up to 0.12 eV too much by exchange with itself, so it may be bound that much less."]}, "run_times": {"this_property": ["Our DFT code, r²SCAN single point (8 atoms, 4×4×4 k-mesh): 6 s on 4 vCPUs (AMD EPYC).", "Our DFT code, HSE06 single point (8 atoms, 75 k-points): 30 s on 16 vCPUs (AMD EPYC).", "Our DFT code, r²SCAN single point with band energies (8 atoms, 5×5×5 k-mesh, bands at 4 k-points): 7 s on 4 vCPUs (AMD EPYC).", "Our DFT code, r²SCAN DFPT Γ-point phonons, permittivity and Born charges with their ground state (8 atoms, 128 k-points, 9×9×9 k-mesh for the density and further k-points of its own for the field's response): 80 s on 16 vCPUs (AMD EPYC).", "pydefect, finite-size charge corrections, 20 runs: 2 to 4 s each on 4 vCPUs, summing to 57 s.", "Its runs, timed or not, include those on the perfect crystal, and the semilocal search for the defect's structures."]}}